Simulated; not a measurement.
{"formula": "MnCrSb2O8", "space_group": "Cmmm", "property": "refractive index and optical absorption", "method": {"name": "r²SCAN+U by independent particles, moved to HSE06's gap, without excitons, local fields, phonons or spin–orbit coupling", "program": "dft", "known_error": "We have no test on magnets, and in our tests on 54 other crystals with direct gaps over 1.2 eV, it missed the refractive index measured below the gap by 3% on average."}, "notes": ["The onsets share the error of HSE06's gap. In our tests on 44 magnetic insulators of 3d metals, HSE06 missed the measured gap, mostly an edge of absorption, by 0.7 eV on average, and was usually too wide.", "The remaining notes are on the crystal's structure and ground state.", "In our tests on oxides, the gap in r²SCAN with a U missed measured ones by 0.5 eV on average, and was about as often too wide as too narrow.", "r²SCAN+U can choose the wrong magnetic order, or give one to a crystal that really has none."], "caution": "Some of these results are doubtful; see the notes after them.", "structure": {"cell": {"a": 6.42, "b": 6.768, "c": 6.093}, "sites": [["Mn", "2a", 0, 0, 0], ["Cr", "2d", 0, 0, 0.5], ["Sb", "4l", 0, 0.5, 0.2485], ["O", "4i", 0, 0.3117, 0], ["O", "4j", 0, 0.3068, 0.5], ["O", "8o", 0.1932, 0, 0.2486]], "relaxed_in": "r²SCAN+U (U = 1.7 eV on Mn and 1 eV on Cr)", "starting_structure": "a calculated one from the Alexandria database"}, "values": {"refractive_index_at_long_wavelengths": 2.05, "electronic_permittivity": 4.19, "refractive_index_at_589_nm": 2.1, "refractive_index_at_589_nm_by_polarisation": {"along a": 2.09, "along b": 1.99, "along c": 2.2}, "birefringence_at_long_wavelengths": 0.197, "birefringence_at_589_nm": 0.209, "abbe_number": 27, "onset_of_direct_absorption_at_1_per_μm_eV": 3.52, "onset_above_band_gap_eV": 0.67, "onset_of_direct_absorption_at_10_per_μm_eV": 4.76, "direct_absorption_at_589_nm_per_μm": 0, "efficiency_of_an_ideal_solar_cell_0.5_μm_thick_by_direct_absorption_percent": 0.9}, "ground_state": {"method": "r²SCAN+U", "program": "dft", "energy_above_hull_meV_per_atom": 18, "magnetic_order": "antiferromagnetic"}, "notes_on_the_results": {"notes": ["Every transition is moved up by 1.53 eV, which makes the least direct gap 2.88 eV, as in HSE06. The band gap in HSE06 is 2.85 eV, and without phonons nothing is absorbed between the two.", "The transition across r²SCAN+U's least direct gap is forbidden or nearly so: its Kane energy 2|p|²/m is under 0.01 eV. No transition at that point up to 3.0 eV higher has a mean Kane energy of 1 eV.", "Direct absorption that is under 1 per μm, but can still matter in a thick piece, begins at the least direct gap of 2.88 eV.", "Some polarisation reaches 1 per μm at 3.45 eV, and at 4.05 eV all of them do, a spread of 0.61 eV. By axis, it is first reached at 3.45 eV along a, 3.58 eV along b and 3.57 eV along c. In between, the strongest absorption falls back to 0.67 per μm, at 3.80 eV.", "Up to 10 eV, the mean ε₂, smoothed by 0.1 eV, has peaks of 0.64 at 4.2 eV, 3.4 at 6.0 eV, 4.4 at 7.1 eV and 4.0 at 8.5 eV.", "Sunlight (AM1.5G) offers 2.8 mA/cm² above the band gap of 2.85 eV, of which a film 500 nm thick on a mirror, with no reflection at its front, absorbs 0.4. With only the radiative loss of a perfect absorber with that gap, a film's efficiency would be 0.9%. That is as uncertain as the absorption near the edge.", "The shift exceeds the gap that it corrects, so the strength of the absorption near the edge is uncertain. Where that absorption is strong, the index is uncertain too, even at long wavelengths. In a magnet one shift for all transitions is crude, and those within an ion's own shell, which colour many such crystals, are missing. If p, d or f levels of Sb form a band edge, spin–orbit coupling mixes them, which can brighten a weak or forbidden transition, though not one that parity forbids, and can shrink the spread between polarisations.", "The order of its spins splits polarisations that the given structure makes alike, so the spread of the onsets is unsure, and the birefringence may owe something to that order."]}, "run_times": {"this_property": ["HSE06 single point with band energies (24 atoms, 30 k-points, bands at 8 k-points, spin-polarised): 32 s on 16 vCPUs (AMD EPYC).", "r²SCAN+U single point with independent-particle optics (24 atoms, 144 k-points, 72-point k-mesh for the optics, 189 bands, k·p interpolation between the k-points, spin-polarised): 86 s on 16 vCPUs (AMD EPYC).", "r²SCAN+U single point with independent-particle optics (24 atoms, 144 k-points, 1 k-point for the optics, 50 empty bands, spin-polarised): 39 s on 16 vCPUs (AMD EPYC).", "Together these used 42 vCPU-minutes."]}}